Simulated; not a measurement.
{"formula": "ScAuSn", "space_group": "F-43m", "property": "point defect", "of": {"defect": "interstitial H"}, "method": {"name": "HSE06 supercell at one k-point, with the atoms held where r²SCAN left them after a search in PBEsol, and corrected for its size", "program": "VASP 6.6.1, with our DFT code for the band gap and the permittivities, our DFT code for the step to the valence-band top, and pydefect 0.10.1 for the correction", "known_error": "Hydrogen's levels were 0.09 eV from measured ones on average in eight semiconductors. Any check of this hybrid's levels against measurement, here or in the notes, used r²SCAN's step from the supercell's highest filled level to the valence-band top. None was repeated with the hybrid's own step, which is used here. That step is calculated in our DFT code, and is taken to be the same in VASP."}, "notes": ["Charges from +1 to −1 were calculated, in a supercell of 48 atoms whose images lie 11.2 Å apart. There, at one mean-value k-point, away from Γ, VASP relaxed ten defect structures with PBEsol, and then, with r²SCAN, the best at each charge that the defect held. A relaxation stops, often at its first step in the second functional, once it is predicted to gain under 4 meV more in the first or 8 meV in the second, and that gain is counted. One that runs out of steps may have up to 50 meV left. The size correction (after Kumagai and Oba) uses a static permittivity of 19.9.", "Only its likeliest places were calculated, so a lower one may have been missed. Only the nearest neighbours are listed, so longer bonds may be left out.", "A shallow level's depth isn't the hybrid's own, since the model takes its mass and permittivity from the study in r²SCAN.", "The remaining notes are on the crystal's structure and ground state.", "In an intermetallic compound, boride, carbide or silicide of a transition metal, the gap in r²SCAN can be too wide as well as too narrow.", "With spin–orbit coupling a gap in r²SCAN is usually too narrow, so it needn't be nearer the real one than the gap without."], "values": {"host_band_gap_eV": 0.31, "stable_charges": [0, -1], "transition_levels": [{"charges": "0/-1", "above_valence_band_eV": 0.03, "below_conduction_band_eV": 0.28, "kind": "shallow acceptor"}]}, "structure": {"cell": {"a": 6.464}, "sites": [["Sc", "4a", 0, 0, 0], ["Au", "4c", 0.25, 0.25, 0.25], ["Sn", "4b", 0.5, 0.5, 0.5]], "relaxed_in": "r²SCAN", "starting_structure": "a measured one from the Crystallography Open Database"}, "ground_state": {"method": "r²SCAN", "program": "our DFT code", "energy_above_hull_meV_per_atom": 0, "magnetic_order": "none"}, "notes_on_the_results": {"notes": ["VASP then ran HSE06 on three of the defect's structures and on the perfect cell, with the atoms held. Those are the states that were stable in r²SCAN or might become so, and the hybrid hasn't tested any other charge. The valence-band top is the perfect cell's highest level, moved by HSE06's own step from its k-point to the true top, and the gap of 0.3 eV is HSE06's by our DFT code. These values leave out spin–orbit coupling, which narrows the ground state's gap by 0.14 eV. The step from the perfect cell's highest filled level to the valence-band top is 0.42 eV, by two HSE06 runs in our DFT code on r²SCAN's structures: the perfect supercell at its one k-point, and the crystal's own cell on a k-mesh. Having only one k-point shifts that level, usually downwards through the exact exchange, and counting the step from it cancels that error.", "As the Fermi level rises through the gap, the defect's charge goes from 0 to −1. (0/−1) is shallow: no deeper state of its hole was found, and a hydrogen-like model with a calculated band mass of 0.82 free-electron masses binds it by roughly 0.028 eV. No positive state was found to be stable in the gap (though +1 misses by only 0.02 eV).", "Counting from the valence-band top, the study from r²SCAN's energies, in the same gap, has (+1/0) at 0.02 eV; (0/−1) shallow, about 0.028 eV from the valence-band top by a hydrogen-like model.", "At a charge of −1, it has 4 Sc at 2.55 to 2.72 Å and 4 Sn at 2.78 to 2.91 Å.", "In HSE06 some of the charge is in a band at a charge of 0, so that state is left out.", "These further numbers aren't settled. A state at a charge of 0 isn't counted, since some of the charge is in a band. If it is counted, then by HSE06's own states, at +1, 0 and −1, (0/−1) lies 0.14 eV inside the valence band. The energy of so spread an electron depends on the cell. At its one k-point, the perfect crystal's lowest empty level lies 0.09 eV above the conduction-band bottom, and the electron gains up to 0.12 eV by exchange with itself."]}, "run_times": {"this_property": ["Our DFT code, r²SCAN single point (3 atoms, 5×5×5 k-mesh): 7 s on 4 vCPUs (AMD EPYC).", "Our DFT code, HSE06 single point with band energies (3 atoms, 6×6×6 k-mesh, bands at 1 k-point): 11 s on 16 vCPUs (AMD EPYC).", "Our DFT code, r²SCAN single point with band energies (3 atoms, 7×7×7 k-mesh, bands at 4 k-points): 8 s on 4 vCPUs (AMD EPYC).", "Our DFT code, r²SCAN DFPT Γ-point phonons, permittivity and Born charges with their ground state (3 atoms, 7×7×7 k-mesh, further k-points of its own for the field's response): 19 s on 4 vCPUs (AMD EPYC).", "pydefect, finite-size charge corrections, 12 runs: 2 s each on 4 vCPUs (AMD EPYC), summing to 24 s.", "Our DFT code, HSE06 single point of the perfect supercell for the step to the valence-band top (48 atoms, 1 k-point): 29 s on 16 vCPUs (Intel Xeon).", "Our DFT code, HSE06 single point with band edges for the step to the valence-band top (3 atoms, 392 k-points): 18 s on 16 vCPUs (Intel Xeon).", "Its runs, timed or not, include those on the perfect crystal, and the semilocal search for the defect's structures."]}}